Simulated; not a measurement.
{"formula": "Al2O3", "space_group": "R-3c", "property": "a dopant's or impurity's charge states, levels and formation energy", "of": {"defect": "interstitial Si"}, "series": ["Guests between the atoms in Al2O3 (R-3c)", "Si between the atoms in different crystals"], "results": {"r²SCAN": {"method": {"name": "r²SCAN supercell at one k-point, searched from several starting structures in PBEsol, with more supplied afterwards, corrected for its size, and set against HSE06's band edges, with the energies of the states that are stable or nearly so from a larger supercell of 190 atoms", "program": "VASP 6.6.1 for the supercells and the alignment of the band edges, and our DFT code for the host's permittivities, gap in HSE06 and competing phases, with our own scripts for the search, the relaxations and the size correction", "known_error": "As it's run here, against 10 measured levels of interstitials (all in Si or Ge), this method was 0.08 eV off on average, or 7% of the gap (18% at worst), where guessing mid-gap is 27% off. Any that it didn't find in the gap (2) count as at its edge. That passed our mark. The tests of the method as it's run here weren't blind: the calculation, and our rules for which values count, were refined after results on those cases had been seen, though nothing was fitted to them. Formation energies were checked only for 8 interstitial 3d metals in Si, and were 0.43 eV (16%) from measured ones on average, and mostly too low.", "formation_energies": "They are VASP's, all lowered by 0.21 eV, which is our DFT code's difference from it on single points at a charge of +4, each with its own elements. That is because VASP's PAW files here are lighter."}, "values": {"host_band_gap_in_HSE06_eV": 8.11, "stable_charges": [4, 3, 2, 0, -4], "transition_levels": [{"charges": "+4/+3", "above_valence_band_eV": 4.21, "below_conduction_band_eV": 3.9}, {"charges": "+3/+2", "above_valence_band_eV": 4.67, "below_conduction_band_eV": 3.44}, {"charges": "+2/0", "above_valence_band_eV": 6.08, "below_conduction_band_eV": 2.03}, {"charges": "0/-4", "above_valence_band_eV": 6.93, "below_conduction_band_eV": 1.18}], "formation_energy_with_fermi_level_at_valence_band_top_eV": {"+4": -10.1, "+3": -5.89, "+2": -1.23, "+1": 5.05, "0": 10.94, "-1": 18.61, "-2": 25.14, "-3": 32.02, "-4": 38.68}, "formation_energy_with_fermi_level_in_mid_gap_eV": 6.12, "growth_for_these_energies": {"favours_the_defect": "most", "chemical_potentials_from_elements_at_0_K_eV": {"Si": 0.0}, "in_equilibrium_with": ["elemental Si"]}, "unpaired_electrons": {"+4": 0, "+3": 1, "+2": 0, "0": 0, "-4": 0}, "capture_of_a_carrier": {"charge_before": 3, "captures": "hole", "zero_phonon_line_eV": 4.21, "relaxation_energy_eV": 2.3, "mean_phonon_energy_meV": null, "huang_rhys_factor": null, "classical_barrier_to_nonradiative_capture_eV": null, "emission_peak_if_radiative_eV": 1.9, "emission_width_at_300_K_eV": null}}, "bader_charges": {"method": "Bader's partition of r²SCAN's density in our DFT code, on VASP's structures and spins, in units of e. They are usually much smaller than formal charges.", "by_the_cell's_charge": {"+4": {"guest": 3.33, "nearest_neighbours": [{"element": "O", "count": 6, "mean_charge": -1.72, "in_the_perfect_crystal": -1.73}]}, "+3": {"guest": 2.5, "nearest_neighbours": [{"element": "O", "count": 3, "mean_charge": -1.71, "in_the_perfect_crystal": -1.73}]}, "+2": {"guest": 1.79, "nearest_neighbours": [{"element": "O", "count": 3, "mean_charge": -1.72, "in_the_perfect_crystal": -1.73}]}, "0": {"guest": 0.29, "nearest_neighbours": [{"element": "Al", "count": 2, "mean_charge": 2.48, "in_the_perfect_crystal": 2.6}, {"element": "O", "count": 3, "mean_charge": -1.72, "in_the_perfect_crystal": -1.73}]}, "−4": {"guest": -2.86, "nearest_neighbours": [{"element": "Al", "count": 5, "mean_charge": 2.51, "in_the_perfect_crystal": 2.6}]}}}, "second_code": {"method": "Our DFT code repeated the stable states in r²SCAN as single points on VASP's structures and spins, with its own PAW files and its own energies of the elements. It then searched each for a lower electronic state, with the spin free and the atoms held. The structures, the band edges, any change in a larger supercell and any hydrogen-like estimate are taken from the first calculation, so those aren't checked.", "levels_above_valence_band": {"(+4/+3)": {"VASP_eV": 4.21, "dft_eV": 4.3, "difference_as_percent_of_the_gap": 1.2}, "(+3/+2)": {"VASP_eV": 4.67, "dft_eV": 4.64, "difference_as_percent_of_the_gap": -0.3}, "(+2/0)": {"VASP_eV": 6.08, "dft_eV": 6.08, "difference_as_percent_of_the_gap": 0.0}, "(0/−4)": {"VASP_eV": 6.93, "dft_eV": 6.92, "difference_as_percent_of_the_gap": -0.2}}, "formation_energy_from_the_elements_in_mid_gap": {"VASP_eV": 6.33, "dft_eV": 6.12, "difference_as_percent": -3.3}, "search_by_charge": {"+4": "It found no state more than 0.05 eV lower.", "+3": "It found no state more than 0.05 eV lower.", "+2": "It found no state more than 0.05 eV lower.", "0": "It found no state more than 0.05 eV lower.", "−4": "It found no state more than 0.05 eV lower."}}, "g0w0": {"method": "Our DFT code ran G₀W₀ from r²SCAN, without spin–orbit coupling, on the host's own cell, with a k-mesh of 3×3×3, and on the defect's closed shells, with the supercell's 80 sites and one k-point. A closed shell's quasiparticle gives the level with the atoms held, and our own code corrects that for the cell's size, taking its charge as a point. VASP's energy of the relaxation that follows is added where an electron leaves, and subtracted where one arrives. A level that takes several electrons at once is the mean of its steps. These levels weren't converged in the cell's size or checked against measurements, and a d or f level can depend strongly on the functional from which G₀W₀ starts.", "host's_gap_eV": 9.68, "levels": {"(+4/+3)": {"r²SCAN's_level_as_percent_of_HSE06's_gap": 52, "G₀W₀'s_level_above_its_valence_band_eV": 5.14, "as_percent_of_its_gap": 53, "steps": [{"from_charge": 4, "to_charge": 3, "G₀W₀'s_level_with_the_atoms_held_eV": 8.51, "r²SCAN's_relaxation_energy_eV": 3.29, "change_in_a_larger_supercell_eV": -0.08}]}, "(+3/+2)": {"r²SCAN's_level_as_percent_of_HSE06's_gap": 58, "G₀W₀'s_level_above_its_valence_band_eV": 5.21, "as_percent_of_its_gap": 54, "steps": [{"from_charge": 2, "to_charge": 3, "G₀W₀'s_level_with_the_atoms_held_eV": 3.39, "r²SCAN's_relaxation_energy_eV": 1.89, "change_in_a_larger_supercell_eV": -0.07}]}}}}, "HSE06": {"method": {"name": "HSE06 supercell at one k-point, with the atoms relaxed from where r²SCAN left them after a search in PBEsol, and also from where the other hybrid did, and from the structures that were supplied afterwards, and corrected for its size, with r²SCAN's changes of energy in a larger supercell of 190 atoms", "program": "Our DFT code, after the semilocal runs in VASP 6.6.1, with our own scripts for the search, the relaxations and the size correction", "known_error": "As it's run here, against 9 measured levels of interstitials (all in Si or Ge), this method was 0.13 eV off on average, or 12% of the gap (28% at worst), where guessing mid-gap is 26% off. Any that it didn't find in the gap (2) count as at its edge. That missed our pass mark, since it lacked over a fifth of the levels. It gave no value for 1 more. The tests of the method as it's run here weren't blind: the calculation, and our rules for which values count, were refined after results on those cases had been seen, though nothing was fitted to them."}, "values": {"host_band_gap_eV": 8.12, "stable_charges": [4, 3, 2, 0, -4], "transition_levels": [{"charges": "+4/+3", "above_valence_band_eV": 4.32, "below_conduction_band_eV": 3.8}, {"charges": "+3/+2", "above_valence_band_eV": 4.45, "below_conduction_band_eV": 3.67}, {"charges": "+2/0", "above_valence_band_eV": 5.97, "below_conduction_band_eV": 2.15}, {"charges": "0/-4", "above_valence_band_eV": 6.83, "below_conduction_band_eV": 1.29}], "capture_of_a_carrier": {"charge_before": 3, "captures": "hole", "zero_phonon_line_eV": 4.32, "relaxation_energy_eV": 2.6, "mean_phonon_energy_meV": null, "huang_rhys_factor": null, "classical_barrier_to_nonradiative_capture_eV": null, "emission_peak_if_radiative_eV": 1.71, "emission_width_at_300_K_eV": null}}}, "DD-RSH-CAM": {"method": {"name": "DD-RSH-CAM supercell at one k-point, with the atoms relaxed from where r²SCAN left them after a search in PBEsol, and also from where the other hybrid did, and from the structures that were supplied afterwards, and corrected for its size, with r²SCAN's changes of energy in a larger supercell of 190 atoms", "program": "Our DFT code, after the semilocal runs in VASP 6.6.1, with our own scripts for the search, the relaxations and the size correction", "known_error": "As it's run here, against 9 measured levels of interstitials (all in Si or Ge), this method was 0.23 eV off on average, or 20% of the gap (54% at worst), and mostly too high, where guessing mid-gap is 26% off. Any that it didn't find in the gap (2) count as at its edge. That missed our pass mark, since it lacked over a fifth of the levels. It gave no value for 1 more. The tests of the method as it's run here weren't blind: the calculation, and our rules for which values count, were refined after results on those cases had been seen, though nothing was fitted to them."}, "values": {"host_band_gap_eV": 9.99, "stable_charges": [4, 3, 2, 0, -4], "transition_levels": [{"charges": "+4/+3", "above_valence_band_eV": 5.55, "below_conduction_band_eV": 4.44}, {"charges": "+3/+2", "above_valence_band_eV": 5.7, "below_conduction_band_eV": 4.29}, {"charges": "+2/0", "above_valence_band_eV": 7.28, "below_conduction_band_eV": 2.71}, {"charges": "0/-4", "above_valence_band_eV": 8.14, "below_conduction_band_eV": 1.85}], "capture_of_a_carrier": {"charge_before": 3, "captures": "hole", "zero_phonon_line_eV": 5.55, "relaxation_energy_eV": 2.62, "mean_phonon_energy_meV": null, "huang_rhys_factor": null, "classical_barrier_to_nonradiative_capture_eV": null, "emission_peak_if_radiative_eV": 2.93, "emission_width_at_300_K_eV": null}}}}, "agreement": "The functionals r²SCAN, HSE06 and DD-RSH-CAM agree that this defect can turn positive (a donor level) or negative (an acceptor level), and that it is stable at a charge of +4, +3, +2, 0 and −4. A level counts here however deep it is, and needn't dope the crystal. Of the levels that can be compared, (+4/+3) differs most: r²SCAN, HSE06 and DD-RSH-CAM put it 52%, 53% and 56% of the way up their gaps, and differ by 4% of the gap. These results aren't independent: they share the structures that were supplied, the hybrids otherwise start from r²SCAN's structures and spins, or from each other's, and try no other charge, and r²SCAN takes HSE06's band edges.", "formation_energy_from_the_elements_in_mid_gap": {"about": "The guest comes from its element at 0 K, and any atom that it replaces returns to its own, so no compound limits their chemical potentials. The Fermi level is in the middle of HSE06's gap, and each method has its own lowest charge there. The elements have r²SCAN's structures and magnetic orders in each method, but for weak moments and moves worth under 0.05 eV, and any change that r²SCAN found in a larger supercell is added in each, unless the notes on HSE06 say otherwise. Unless it's noted otherwise, the r²SCAN and rev-vdW-DF2 values are VASP's, shifted by our DFT code's difference from it on single points in r²SCAN. The HSE06 value comes from the same code and supercells as its levels, with no dispersion forces. The rev-vdW-DF2 value comes from single points in VASP on r²SCAN's structures and spins, at each charge within 0.5 eV of the lowest in r²SCAN. HSE06's and rev-vdW-DF2's formation energies haven't been checked against measurements. The shift of VASP's values is 0.21 eV downwards.", "r²SCAN": {"program": "VASP, shifted towards our DFT code", "charge": 4, "energy_eV": 6.12}, "HSE06": {"program": "our DFT code", "charge": 4, "energy_eV": 6.19, "by_charge_with_fermi_level_at_valence_band_top_eV": {"+4": -10.05, "+3": -5.73, "+2": -1.28, "0": 10.65, "−4": 37.99}}, "rev-vdW-DF2": {"program": "VASP, shifted towards our DFT code", "charge": 4, "energy_eV": 6.32}, "agreement": {"on_the_sign": "they agree", "spread_eV": 0.2, "spread_as_percent_of_the_mean_size": 3}}, "explaining_quantities": {"about": "These are for the first supercell, and the charges that came out stable, except those whose energy is only an estimate. Each functional relaxes from the last one's structure, and stops once it's predicted to gain under 8 meV more (16 in r²SCAN, after its first step), so distances may be a few hundredths of an Å off its own minimum, or still the last one's. One k-point can split bonds that should be equal, by as much as 6% for a soft centre in a narrow gap, and so a splitting of that size doesn't show a real distortion. A guest's move off its site may be false too. Orbitals are Kohn–Sham ones at the supercell's one k-point, which misses the band edges, and count from that functional's own valence-band top with no correction for the cell's charge, so they aren't transition levels. The nearest atoms needn't all be bonded.", "host_band_edges_on_r²SCAN's_structure_with_the_mean_potentials_aligned": {"r²SCAN": {"valence_band_top_eV": 0.0, "conduction_band_bottom_eV": 7.15}, "HSE06": {"valence_band_top_eV": -0.88, "conduction_band_bottom_eV": 7.23}}, "host_static_permittivity_in_r²SCAN_principal_values": [9.4, 9.4, 11.4], "r²SCAN": {"moments_and_shares": "within VASP's atomic spheres", "by_charge": {"+4": {"nearest_atoms_Å": {"O": [1.72, 1.72, 1.72, 1.87, 1.88, 1.88]}, "largest_move_of_a_host_atom_Å": 1.92, "the_cell's_moment_μB": 0, "highest_filled_orbital": {"eV": -0.24, "percent_on_the_guest": 0}, "lowest_empty_orbital": {"eV": 7.45, "percent_on_the_guest": 13}}, "+3": {"nearest_atoms_Å": {"O": [1.63, 1.63, 1.63], "Al": [2.44]}, "largest_move_of_a_host_atom_Å": 1.53, "the_cell's_moment_μB": 1, "moment_on_the_guest_μB": 0.29, "highest_filled_orbital": {"eV": 3.55, "percent_on_the_guest": 37}, "lowest_empty_orbital": {"eV": 6.3, "percent_on_the_guest": 40}}, "+2": {"nearest_atoms_Å": {"O": [1.66, 1.66, 1.66], "Al": [2.2]}, "largest_move_of_a_host_atom_Å": 1.53, "the_cell's_moment_μB": 0, "highest_filled_orbital": {"eV": 4.05, "percent_on_the_guest": 35}, "lowest_empty_orbital": {"eV": 7.83, "percent_on_the_guest": 1}}, "0": {"nearest_atoms_Å": {"O": [1.83, 1.84, 1.84], "Al": [2.16, 2.16]}, "largest_move_of_a_host_atom_Å": 0.84, "the_cell's_moment_μB": 0, "highest_filled_orbital": {"eV": 4.57, "percent_on_the_guest": 35}, "lowest_empty_orbital": {"eV": 7.9, "percent_on_the_guest": 1}}, "-4": {"nearest_atoms_Å": {"Al": [2.14, 2.16, 2.18, 2.21, 2.4]}, "largest_move_of_a_host_atom_Å": 2.97, "the_cell's_moment_μB": 0, "highest_filled_orbital": {"eV": 4.16, "percent_on_the_guest": 41}, "lowest_empty_orbital": {"eV": 8.17, "percent_on_the_guest": 1}}}}, "HSE06": {"moments_and_shares": "Hirshfeld's and Voronoi's, in our DFT code", "by_charge": {"+4": {"nearest_atoms_Å": {"O": [1.71, 1.71, 1.72, 1.87, 1.87, 1.87]}, "largest_move_of_a_host_atom_Å": 1.92, "the_cell's_moment_μB": 0, "highest_filled_orbital": {"eV": -0.25, "percent_on_the_guest": 0}, "lowest_empty_orbital": {"eV": 8.52, "percent_on_the_guest": 6}}, "+3": {"nearest_atoms_Å": {"O": [1.63, 1.63, 1.63], "Al": [2.43]}, "largest_move_of_a_host_atom_Å": 1.53, "the_cell's_moment_μB": 1, "moment_on_the_guest_μB": 0.4, "highest_filled_orbital": {"eV": 3.74, "percent_on_the_guest": 38}, "lowest_empty_orbital": {"eV": 7.0, "percent_on_the_guest": 39}}, "+2": {"nearest_atoms_Å": {"O": [1.66, 1.66, 1.66], "Al": [2.2]}, "largest_move_of_a_host_atom_Å": 1.53, "the_cell's_moment_μB": 0, "highest_filled_orbital": {"eV": 4.15, "percent_on_the_guest": 36}, "lowest_empty_orbital": {"eV": 8.8, "percent_on_the_guest": 1}}, "0": {"nearest_atoms_Å": {"O": [1.83, 1.83, 1.83], "Al": [2.17, 2.18]}, "largest_move_of_a_host_atom_Å": 0.85, "the_cell's_moment_μB": 0, "highest_filled_orbital": {"eV": 4.78, "percent_on_the_guest": 33}, "lowest_empty_orbital": {"eV": 8.88, "percent_on_the_guest": 1}}, "-4": {"nearest_atoms_Å": {"Al": [2.15, 2.15, 2.19, 2.21, 2.42]}, "largest_move_of_a_host_atom_Å": 2.96, "the_cell's_moment_μB": 0, "highest_filled_orbital": {"eV": 4.42, "percent_on_the_guest": 41}, "lowest_empty_orbital": {"eV": 9.13, "percent_on_the_guest": 1}}}}, "DD-RSH-CAM": {"moments_and_shares": "Hirshfeld's and Voronoi's, in our DFT code", "by_charge": {"+4": {"nearest_atoms_Å": {"O": [1.75, 1.75, 1.75, 1.75, 1.75, 1.75]}, "largest_move_of_a_host_atom_Å": 0.39, "the_cell's_moment_μB": 0, "highest_filled_orbital": {"eV": -0.31, "percent_on_the_guest": 0}, "lowest_empty_orbital": {"eV": 10.55, "percent_on_the_guest": 2}}, "+3": {"nearest_atoms_Å": {"O": [1.61, 1.61, 1.61], "Al": [2.46]}, "largest_move_of_a_host_atom_Å": 1.55, "the_cell's_moment_μB": 1, "moment_on_the_guest_μB": 0.41, "highest_filled_orbital": {"eV": 4.13, "percent_on_the_guest": 40}, "lowest_empty_orbital": {"eV": 9.27, "percent_on_the_guest": 39}}, "+2": {"nearest_atoms_Å": {"O": [1.65, 1.65, 1.65], "Al": [2.19]}, "largest_move_of_a_host_atom_Å": 1.55, "the_cell's_moment_μB": 0, "highest_filled_orbital": {"eV": 4.52, "percent_on_the_guest": 37}, "lowest_empty_orbital": {"eV": 10.84, "percent_on_the_guest": 1}}, "0": {"nearest_atoms_Å": {"O": [1.83, 1.83, 1.83], "Al": [2.17, 2.17]}, "largest_move_of_a_host_atom_Å": 0.85, "the_cell's_moment_μB": 0, "highest_filled_orbital": {"eV": 5.16, "percent_on_the_guest": 34}, "lowest_empty_orbital": {"eV": 10.88, "percent_on_the_guest": 1}}, "-4": {"nearest_atoms_Å": {"Al": [2.16, 2.18, 2.21, 2.23, 2.34]}, "largest_move_of_a_host_atom_Å": 2.93, "the_cell's_moment_μB": 0, "highest_filled_orbital": {"eV": 4.77, "percent_on_the_guest": 42}, "lowest_empty_orbital": {"eV": 11.07, "percent_on_the_guest": 1}}}}}, "structure": {"host": {"relaxed_in": "r²SCAN", "relaxed_by": "our DFT code", "cell": {"a": 4.759, "c": 12.996}, "sites": [["Al", "12c", 0, 0, 0.1481], ["O", "18e", 0.3064, 0, 0.25]], "starting_structure": "a measured one from the Crystallography Open Database"}, "defect_in_r²SCAN": {"supercell_vectors_Å": [[-4.759, -8.244, 0.0], [-9.519, 0.0, 0.0], [-4.759, -2.748, -8.664]], "the_16_nearest_atoms_from_the_guest_by_charge_Å": {"+4": [["O", 1.43, 0.03, 0.96], ["O", -0.74, 1.22, 0.96], ["O", -0.69, -1.25, 0.96], ["O", 0.71, -1.27, -1.18], ["O", -1.46, 0.02, -1.18], ["O", 0.75, 1.26, -1.18], ["Al", 0.0, 0.0, -2.32], ["Al", 0.0, 0.0, 2.49], ["Al", -0.01, -2.79, 0.08], ["Al", 2.41, 1.39, 0.08], ["Al", -2.41, 1.4, 0.08], ["Al", 2.4, -1.4, 1.78], ["Al", -2.41, -1.38, 1.78], ["Al", 0.01, 2.78, 1.78], ["O", -1.42, -2.73, -1.27], ["O", 3.08, 0.14, -1.27]], "+3": [["O", -0.82, 1.33, 0.46], ["O", 1.56, 0.05, 0.46], ["O", -0.74, -1.37, 0.46], ["Al", 0.0, 0.0, -2.44], ["O", 0.76, -1.55, -1.83], ["O", -1.72, 0.12, -1.83], ["O", 0.97, 1.44, -1.83], ["Al", 0.01, -2.79, -0.46], ["Al", -2.42, 1.38, -0.46], ["Al", 2.41, 1.4, -0.46], ["Al", 2.36, -1.37, 1.3], ["Al", 0.01, 2.73, 1.3], ["Al", -2.37, -1.36, 1.3], ["O", 0.94, -1.38, 2.64], ["O", -1.67, -0.12, 2.64], ["O", 0.73, 1.51, 2.64]], "+2": [["O", 1.58, 0.09, 0.51], ["O", -0.72, -1.41, 0.5], ["O", -0.87, 1.33, 0.5], ["Al", 0.0, 0.0, -2.2], ["O", 1.02, 1.5, -1.95], ["O", -1.81, 0.14, -1.95], ["O", 0.78, -1.64, -1.95], ["Al", -2.4, 1.37, -0.52], ["Al", 2.39, 1.39, -0.52], ["Al", 0.01, -2.77, -0.52], ["Al", 0.0, 2.73, 1.25], ["Al", 2.36, -1.37, 1.24], ["Al", -2.37, -1.36, 1.25], ["O", 0.94, -1.38, 2.59], ["O", -1.67, -0.12, 2.59], ["O", 0.73, 1.51, 2.59]], "0": [["O", 0.91, 1.59, -0.01], ["O", -1.84, 0.0, 0.0], ["O", 0.92, -1.59, -0.01], ["Al", 0.0, 0.0, 2.16], ["Al", 0.0, 0.0, -2.16], ["O", -0.77, 1.6, 2.29], ["O", 1.77, -0.14, 2.29], ["O", -1.01, -1.46, 2.29], ["O", 1.77, 0.14, -2.3], ["O", -1.01, 1.46, -2.3], ["O", -0.77, -1.6, -2.3], ["Al", 0.01, 2.8, 0.87], ["Al", 2.42, -1.41, 0.87], ["Al", -2.43, -1.39, 0.87], ["Al", 2.42, 1.41, -0.88], ["Al", -2.43, 1.39, -0.88]], "-4": [["Al", 0.68, 1.77, 1.0], ["Al", -1.95, 0.11, -0.93], ["Al", 0.76, -1.08, 1.74], ["Al", 0.53, -1.53, -1.5], ["Al", 2.34, 0.01, -0.55], ["O", -0.16, -2.76, -0.25], ["O", -1.07, -1.21, -2.35], ["O", 1.33, 0.48, 2.48], ["O", 2.53, -0.78, 1.06], ["O", -1.01, -1.42, 2.26], ["O", 1.62, 0.15, -2.35], ["O", -1.06, 1.44, -2.3], ["O", 2.35, 1.75, 0.0], ["O", -0.88, 1.64, 2.28], ["O", -0.32, 3.01, 0.0], ["O", -2.54, 1.66, -0.05]]}}}, "notes": {"on all the methods": ["Charges from +4 to −4 were calculated, in a supercell of 80 atoms whose images lie 9.5 Å apart. There, at one mean-value k-point, away from Γ, VASP relaxed 132 defect structures with PBEsol, and then, with r²SCAN, the best at each charge that the defect held. A relaxation stops, often at its first step in the second functional, once it is predicted to gain under 4 meV more in the first or 8 meV in the second (16 after its first step), and that gain is counted. One that runs out of steps may have up to 50 meV left. The size correction (after Kumagai and Oba) uses a static permittivity of 9.4 to 11.4 by axis. Of the structures in PBEsol, 76 began from random places, at charges of +4, +2, +1, 0, −1, −2 and −4. Where PBEsol left other forms near the best there, the lowest few were relaxed in r²SCAN too. Last, twelve in PBEsol began from the best structure of a nearby charge, which led to a lower state at a charge of −3 and −4. That stage, with its finds carried to nearby charges, lowered the first supercell's own state by 1.80 eV at +3, 1.44 eV at +2, 1.42 eV at +1, 1.16 eV at 0, 0.08 eV at −1, 1.06 eV at −3 and 1.24 eV at −4. Since the first supercell's size can decide between close structures, one more of them, at a charge of +4, was relaxed in r²SCAN in a larger one too. No clearly lower state came of that. After all that, three more structures were supplied, since other runs of ours suggested a lower state or a further stable charge. At +4, −3 and −4 there were three that we had reached by relaxations, at this charge or others, from a starting structure with the guest in a host atom's place and that atom beside it. Each was relaxed in r²SCAN in the first supercell and, if it was sound there, in the larger one, which decides. That lowered r²SCAN's own state by 0.21 eV at +4, 0.98 eV at −3 and 1.50 eV at −4. Each form that we had reached so was also tried in PBEsol at any nearby charge where it seemed promising, and only the best were supplied.", "But for what was supplied, only its likeliest places and some random ones were calculated, so a lower one may have been missed.", "A guest that takes a host atom's site, and leaves that atom between the others, can count as this defect too, but the search often misses such forms. The values aren't compared with those of the two as separate defects, which may cost less.", "At a charge of −4 it has in effect taken one O's site in the first supercell, so the atom without a site is the host's.", "At a charge of −1 the larger supercell changed the energy by far more than is usual, so the two cells may have relaxed to different structures, and the energies and levels there are less sure.", "Only the nearest neighbours are listed, so longer bonds may be left out.", "Every value leaves out spin–orbit coupling, which in r²SCAN hardly changes the host's gap.", "The host was relaxed with its symmetry kept. On a coarser k-mesh that both codes took, VASP's gap with the supercell's PAW files differs from our DFT code's in HSE06 by −0.025 eV (−0.3%), and in DD-RSH-CAM by −0.117 eV (−1.2%). The conduction-band bottom is set by our DFT code's gap, so depths below it from VASP's cells would change by as much against VASP's own.", "DD-RSH-CAM's share of exact exchange comes from the electronic permittivity in r²SCAN, and wasn't made self-consistent. Fitted to the screening in the random-phase approximation on r²SCAN's bands, its inverse range is 1.56 Å⁻¹.", "The search can still miss a lower structure. In 91 settled defects of a random sample, twelve further random starting structures at each charge that they held lowered the least energy at some Fermi level by over 0.1 eV in 11, in r²SCAN's first supercell. The median of those falls was 0.4 eV (17% of the gap), and the largest 1.9 eV. Counting unstable charges too, 27 of 424 states fell by over 0.1 eV. This record's values include no such further random structures.", "At a charge of −1, the search's last stage replaced its earlier state, for a gain of under 0.5 eV. That earlier state could still be the lower in a larger supercell or a hybrid.", "To scale any error here, 0.1 eV is 1.2% of this crystal's gap in HSE06. The tests and other runs of ours that the methods' notes cite mostly used earlier builds of the programs."], "on r²SCAN": ["Aligned by the mean electrostatic potential, HSE06's valence-band top lies 0.88 eV below r²SCAN's, and its conduction-band bottom 0.07 eV above r²SCAN's, whose gap is 7.15 eV with the supercell's settings. Unless it is said below, a deep level stays put while those edges move, so its depth changes by that edge's shift.", "With r²SCAN, VASP also relaxed the states that are stable or nearly so in a larger supercell, of 190 atoms whose images lie 12.7 Å apart, and corrected them likewise. That changed their energies by −0.04 eV at +4, −0.12 eV at +3, −0.18 eV at +2, −0.25 eV at +1, −0.35 eV at 0, −0.56 eV at −1, −0.48 eV at −2, −0.26 eV at −3 and −0.45 eV at −4. The results include those changes, while the structures and the relaxation that follows a capture are the first cell's. Any other charge takes the change of the nearest one that was repeated. Counting from the valence-band top, the first cell alone gave (+4/+3) at 4.28 eV; (+3/+2) at 4.73 eV; (+2/0) at 6.17 eV; (0/−4) at 6.96 eV.", "The level (+2/0) takes more than one electron at once (negative U), and there the charge +1 lies 0.20 eV higher. The level (0/−4) takes more than one electron at once (negative U), and there the charge −1 lies 0.73 eV higher, −2 lies 0.33 eV higher and −3 lies 0.28 eV higher.", "At a charge of +2, it has 3 O at 1.66 Å, and 2 Al atoms have moved 1.2 to 1.5 Å away from it. At a charge of +3, with one unpaired electron and 44% of the atoms' spin on one Si, it has 3 O at 1.63 Å, and 2 Al atoms have moved 1.5 Å away from it. At a charge of +4, it has 6 O at 1.72 to 1.88 Å, and one Al atom has moved 1.9 Å away from it. At a charge of 0, it has 3 O at 1.84 Å and 2 Al at 2.16 Å, and 2 Al atoms have moved 0.8 Å away from it. At a charge of −4, it has 5 Al at 2.14 to 2.40 Å, and one O atom has moved 3.0 Å away from it.", "At a charge of −2 it or the atoms near it can rearrange, but the best such structure that was found misses being stable by 0.33 eV where it comes nearest: it has 1 O at 1.72 Å, and one O atom has moved 1.7 Å away from it.", "At a charge of +3 the defect can capture a hole from the valence-band top, which frees 4.21 eV. The atoms then move, by 8.0 amu^½ Å in mass-weighted distance, and give 2.30 eV to phonons, so the emission peaks at 1.90 eV. Of that relaxation, 0.12 eV is the correction for the cell's size, mostly for the ions' polarisation beyond it. The motion and its forces are only those within the cell. Any error in HSE06's gap passes into these energies. So this capture's relaxation may include a step from one well to another, which one pair of parabolas doesn't describe, and no phonon energy, Huang–Rhys factor, barrier or width is given. The hole is taken from its band's edge, though by this method it first traps itself in this crystal, by 0.80 eV, which would lower the zero-phonon line by as much. In our tests of an earlier version of this method in GaN, emission peaks were 0.15 to 0.9 eV too low, or 4 to 26% of its gap.", "With the Fermi level less than 2.52 eV above the valence-band top its energy is below zero, so it would form until it had pushed the Fermi level back.", "The size correction reaches 4.2 eV in the first supercell, so the energy at a charge of +4, +3 and −4 is less sure. HSE06 often makes so wide a gap too narrow, by a few tenths of an eV or, in the widest, by over 2 eV, so levels may lie further from one edge or both than is given, and one just inside the true gap may be missed. The edges' error also passes into the formation energies of charged states, and of those with a shallow or localised carrier.", "The chemical potentials rest on energies at 0 K in r²SCAN, by our DFT code, of the elements, the host and any competing phases, each relaxed within its symmetry and searched for lower magnetic states in small cells. Those phases were picked from lists of known and predicted crystals by earlier calculations and learned potentials' estimates, so one may have been missed. Unmeasured cells that seem to be only the host with a little of the guest weren't counted.", "At a charge of +4 it has in effect taken one Al's site in the first supercell, so the atom without a site is the host's."], "on HSE06": ["Our DFT code then relaxed the perfect cell and 13 of the defect's structures in HSE06, on the same lattice. The perfect cell's atoms hardly moved. The valence-band top and the gap of 8.12 eV are HSE06's by our DFT code for the crystal's own cell, whose atoms were relaxed likewise, but on a k-mesh and with its symmetry kept. That widened the gap by 0.01 eV.", "At each structure's end our DFT code searched for a lower electronic state, with the net spin free. The atoms were held in that search, so it can miss a state that is lower only once they have moved. For the states that count it found none more than 0.03 eV lower.", "At a charge of −4 the defect was also relaxed from the structure and spin that it has in DD-RSH-CAM, which gave a lower state than it had until then. Last, this hybrid relaxed the defect straight from each supplied structure. At +4, −3 and −4 that gave the state that counts, whose gain on relaxing is from there.", "With r²SCAN, VASP also relaxed the states that are stable or nearly so in a larger supercell, of 190 atoms whose images lie 12.7 Å apart, and corrected them likewise. That changed their energies by −0.04 eV at +4, −0.12 eV at +3, −0.18 eV at +2, −0.25 eV at +1, −0.35 eV at 0, −0.56 eV at −1, −0.48 eV at −2, −0.26 eV at −3 and −0.45 eV at −4. HSE06 wasn't run in that cell, and its energies at those charges are given the same changes. Any other charge takes the change of the nearest one that was repeated.", "As the Fermi level rises through the gap, the defect's charge goes from +4 to +3, then +2, then 0, then −4. (+4/+3) lies 4.32 eV above the valence-band top and 3.80 eV below the conduction-band bottom. (+3/+2) lies 4.45 eV above the valence-band top and 3.67 eV below the conduction-band bottom. (+2/0) lies 5.97 eV above the valence-band top and 2.15 eV below the conduction-band bottom. It takes more than one electron at once (negative U), and there the charge +1 lies 0.32 eV higher. (0/−4) lies 6.83 eV above the valence-band top and 1.29 eV below the conduction-band bottom. It takes more than one electron at once (negative U), and there the charge −1 lies 0.80 eV higher, −2 lies 0.42 eV higher and −3 lies 0.43 eV higher.", "Counting from the valence-band top, the study from r²SCAN's energies, in HSE06's gap of 8.11 eV on r²SCAN's structure, has (+4/+3) at 4.21 eV; (+3/+2) at 4.67 eV; (+2/0) at 6.08 eV; (0/−4) at 6.93 eV.", "At a charge of +2, it has 3 O at 1.66 Å, and 2 Al atoms have moved 1.2 to 1.5 Å away from it. At a charge of +3, with one unpaired electron and 40% of the atoms' spin on one Si, it has 3 O at 1.63 Å, and 2 Al atoms have moved 1.5 Å away from it. At a charge of +4, it has 6 O at 1.71 to 1.87 Å, and one Al atom has moved 1.9 Å away from it. At a charge of 0, it has 3 O at 1.83 Å and 2 Al at 2.17 Å, and 2 Al atoms have moved 0.8 to 0.9 Å away from it. At a charge of −4, it has 5 Al at 2.15 to 2.42 Å, and one O atom has moved 3.0 Å away from it.", "At a charge of −2 it can rearrange, but the best such structure that was found misses being stable by 0.42 eV where it comes nearest: it has 1 O at 1.71 Å, and one O atom has moved 1.7 Å away from it.", "The defect's own relaxation in HSE06 gained 0.01 eV at +4, 0.01 eV at +3, 0.01 eV at +2, 0.01 eV at +1, 0.02 eV at 0, 0.01 eV at −1, 0.03 eV at −2, 0.01 eV at −3 and 0.01 eV at −4.", "At a charge of +3 the defect can capture a hole from the valence-band top, which frees 4.32 eV. The atoms then move, by 8.0 amu^½ Å in mass-weighted distance, and give 2.60 eV to phonons, so the emission peaks at 1.71 eV. Of that relaxation, 0.17 eV is the correction for the cell's size, mostly for the ions' polarisation beyond it. The motion and its forces are only those within the cell. Any error in HSE06's gap passes into these energies. So this capture's relaxation may include a step from one well to another, which one pair of parabolas doesn't describe, and no phonon energy, Huang–Rhys factor, barrier or width is given. This hybrid's light, as it's calculated here, wasn't checked against measurement.", "The charge +3 is stable by only 0.06 eV, which is within this method's error, so it may not be stable at all. HSE06 often makes so wide a gap too narrow, by a few tenths of an eV or, in the widest, by over 2 eV, so levels may lie further from one edge or both than is given, and one just inside the true gap may be missed.", "At a charge of +4 it has in effect taken one Al's site in the first supercell, so the atom without a site is the host's."], "on DD-RSH-CAM": ["Our DFT code then relaxed the perfect cell and 13 of the defect's structures in DD-RSH-CAM, on the same lattice. The perfect cell's atoms hardly moved. The valence-band top and the gap of 9.99 eV are DD-RSH-CAM's by our DFT code for the crystal's own cell, whose atoms were relaxed likewise, but on a k-mesh and with its symmetry kept. That widened the gap by 0.01 eV. DD-RSH-CAM's share of exact exchange falls from 100% at short range to 32% at long range, which is the inverse of the crystal's electronic permittivity, and is half way between at 0.3 Å.", "At each structure's end our DFT code searched for a lower electronic state, with the net spin free. The atoms were held in that search, so it can miss a state that is lower only once they have moved. For the states that count it found none more than 0.03 eV lower.", "At a charge of −4 the defect was also relaxed from the structure and spin that it has in HSE06, which gave a lower state than it had until then. Last, this hybrid relaxed the defect straight from each supplied structure. At −3 and −4 that gave the state that counts, whose gain on relaxing is from there. At +4 that gave no clearly lower state that is counted.", "With r²SCAN, VASP also relaxed the states that are stable or nearly so in a larger supercell, of 190 atoms whose images lie 12.7 Å apart, and corrected them likewise. That changed their energies by −0.04 eV at +4, −0.12 eV at +3, −0.18 eV at +2, −0.25 eV at +1, −0.35 eV at 0, −0.56 eV at −1, −0.48 eV at −2, −0.26 eV at −3 and −0.45 eV at −4. DD-RSH-CAM wasn't run in that cell, and its energies at those charges are given the same changes. Any other charge takes the change of the nearest one that was repeated. But the hybrid's state takes −0.09 eV at +4 instead, which is r²SCAN's change for another of its structures or spins.", "As the Fermi level rises through the gap, the defect's charge goes from +4 to +3, then +2, then 0, then −4. (+4/+3) lies 5.55 eV above the valence-band top and 4.44 eV below the conduction-band bottom. (+3/+2) lies 5.70 eV above the valence-band top and 4.29 eV below the conduction-band bottom. (+2/0) lies 7.28 eV above the valence-band top and 2.71 eV below the conduction-band bottom. It takes more than one electron at once (negative U), and there the charge +1 lies 0.34 eV higher. (0/−4) lies 8.14 eV above the valence-band top and 1.85 eV below the conduction-band bottom. It takes more than one electron at once (negative U), and there the charge −1 lies 0.86 eV higher, −2 lies 0.67 eV higher and −3 lies 0.69 eV higher.", "Counting from the valence-band top, the study from r²SCAN's energies, in HSE06's gap of 8.1 eV, has (+4/+3) at 4.21 eV; (+3/+2) at 4.67 eV; (+2/0) at 6.08 eV; (0/−4) at 6.93 eV. That puts (+4/+3) 3.90 eV, (+3/+2) 3.44 eV, (+2/0) 2.03 eV and (0/−4) 1.18 eV below HSE06's conduction-band bottom.", "At a charge of +2, it has 3 O at 1.65 Å, and 2 Al atoms have moved 1.2 to 1.6 Å away from it. At a charge of +3, with one unpaired electron and 40% of the atoms' spin on one Si, it has 3 O at 1.61 Å, and 2 Al atoms have moved 1.5 to 1.6 Å away from it. At a charge of +4, it has 6 O at 1.75 Å. At a charge of 0, it has 3 O at 1.83 Å and 2 Al at 2.17 Å, and 2 Al atoms have moved 0.8 Å away from it. At a charge of −4, it has 5 Al at 2.16 to 2.34 Å, and one O atom has moved 2.9 Å away from it.", "At a charge of −2 it can rearrange, but the best such structure that was found misses being stable by 0.67 eV where it comes nearest: it has 1 O at 1.69 Å, and one O atom has moved 1.7 Å away from it.", "The defect's own relaxation in DD-RSH-CAM gained 0.05 eV at +4, 0.03 eV at +3, 0.03 eV at +2, 0.05 eV at +1, 0.05 eV at 0, 0.04 eV at −1, 0.12 eV at −2, 0.07 eV at −3 and 0.13 eV at −4.", "At a charge of +3 the defect can capture a hole from the valence-band top, which frees 5.55 eV. The atoms then rearrange, by 19.3 amu^½ Å in mass-weighted distance, and give 2.62 eV to phonons, so the emission peaks at 2.93 eV. Of that relaxation, 0.18 eV is the correction for the cell's size, mostly for the ions' polarisation beyond it. The motion and its forces are only those within the cell. An atom moves by 1.5 Å or more, even to the nearest copy of the final structure. Any error in DD-RSH-CAM's gap passes into these energies. So this capture's relaxation probably includes a step from one well to another, which one pair of parabolas doesn't describe, and no phonon energy, Huang–Rhys factor, barrier or width is given. This hybrid's light, as it's calculated here, wasn't checked against measurement.", "The charge +3 is stable by only 0.08 eV, which is within this method's error, so it may not be stable at all. In our tests on oxides of Zn, Cd or main-group metals, DD-RSH-CAM's gap was usually wider than the measured one, in nine of them by 0.7 eV on average. So this gap may be too wide, and levels may lie nearer one edge or both than is given."]}, "run_times": ["HSE06 single point, with a search for lower states, in our DFT code (80 atoms): 145 s on 8 vCPUs (AMD EPYC).", "HSE06 relaxation, with a search for lower states, in our DFT code, 4 runs (80 to 81 atoms): 60 to 666 s each on 8 vCPUs (AMD EPYC, Intel Xeon).", "HSE06 band edges of the host in our DFT code (10 atoms): 10 s on 16 vCPUs (AMD EPYC).", "HSE06 relaxation of the host's own cell in our DFT code (10 atoms): 27 s on 8 vCPUs (Intel Xeon).", "HSE06 band edges of the host in our DFT code (10 atoms): 23 s on 8 vCPUs (AMD EPYC).", "HSE06 relaxation, with a search for lower states, in our DFT code, 7 runs (81 atoms): 12 to 26 s each on one H200.", "DD-RSH-CAM single point, with a search for lower states, in our DFT code (80 atoms): 190 s on 8 vCPUs (AMD EPYC).", "DD-RSH-CAM relaxation, with a search for lower states, in our DFT code, 5 runs (80 to 81 atoms): 142 to 1,741 s each on 8 vCPUs (AMD EPYC, Intel Xeon).", "DD-RSH-CAM band edges of the host in our DFT code (10 atoms): 16 s on 16 vCPUs (AMD EPYC).", "DD-RSH-CAM relaxation of the host's own cell in our DFT code (10 atoms): 128 s on 8 vCPUs (Intel Xeon).", "DD-RSH-CAM band edges of the host in our DFT code (10 atoms): 110 s on 8 vCPUs (Intel Xeon).", "DD-RSH-CAM relaxation, with a search for lower states, in our DFT code, 7 runs (81 atoms): 17 to 46 s each on one H200.", "HSE06 relaxation, with a search for lower states, in our DFT code, 3 runs (81 atoms): 14 to 16 s each on one H100.", "HSE06 single point, with a search for lower states, in our DFT code (81 atoms): 8 s on one H200.", "DD-RSH-CAM relaxation, with a search for lower states, in our DFT code, 3 runs (81 atoms): 19 to 26 s each on one H100.", "DD-RSH-CAM single point, with a search for lower states, in our DFT code (81 atoms): 21 s on one H200.", "HSE06 single point of a reference in our DFT code (2 atoms): 11 s on 8 vCPUs (AMD EPYC).", "r²SCAN single point, with a search for lower states, in our DFT code, 6 runs (80 to 81 atoms): 26 to 42 s each on 8 vCPUs (AMD EPYC, AMD EPYC 9755, Intel Xeon).", "r²SCAN single point of a reference in our DFT code (2 atoms): 3 s on 8 vCPUs (AMD EPYC).", "G₀W₀ of the host in our DFT code (10 atoms): 29 s on 16 vCPUs (Intel Xeon).", "G₀W₀ of a doped supercell in our DFT code, 2 runs (81 atoms): 75 to 134 s each on 16 vCPUs (AMD EPYC, AMD EPYC 9755)."]}